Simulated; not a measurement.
{"formula": "ZnMn2O4", "space_group": "I4_1/a", "property": "band gap and magnetic moments under pressure", "method": {"name": "r²SCAN+U (U = 1.7 eV on Mn), from cells of slightly less and more volume with the shape and atoms relaxed, at 0 K", "program": "dft", "known_error": "In our tests of r²SCAN on nine mostly stiff crystals without moments, the gap's dE/d ln V was on average 1.0 eV from the measured one and its dE/dP 7 meV per GPa, though a soft crystal's error per GPa can be many times that, and those tests say nothing of a magnet's slopes."}, "notes": ["The remaining notes are on the crystal's structure and ground state.", "A real form can lie above another if it is made at high pressure or temperature. DFT can also misrank two forms, as r²SCAN puts rutile above anatase, and hcp Co above bcc.", "In our tests on oxides, the gap in r²SCAN with a U missed measured ones by 0.5 eV on average, and was about as often too wide as too narrow.", "r²SCAN+U can choose the wrong magnetic order, or give one to a crystal that really has none."], "caution": "Some of these results are doubtful; see the notes after them.", "values": {"gap_slope_with_pressure_meV_per_GPa": 1.9, "gap_slope_with_log_volume_eV": -0.32, "least_direct_gap_slope_with_log_volume_eV": -0.2, "log_moment_slope_with_log_volume": 0.22, "hydrostatic_bulk_modulus_GPa": 173}, "measured": ["Measured on ZnMn2O4 (I41/amd): bulk modulus 197 GPa."], "structure": {"origin_choice": 2, "cell": {"a": 6.097, "c": 8.07}, "sites": [["Zn", "4a", 0, 0.25, 0.125], ["Mn", "8d", 0, 0, 0.5], ["O", "16f", 0.025, 0.0162, 0.7359]], "relaxed_in": "r²SCAN+U (U = 1.7 eV on Mn)", "starting_structure": "a calculated one from the Materials Project"}, "ground_state": {"method": "r²SCAN+U", "program": "dft", "energy_above_hull_meV_per_atom": 19, "band_gap_eV": 1.08, "magnetic_order": "antiferromagnetic"}, "notes_on_the_results": {"notes": ["With 2% less and more volume (steps of 0.02 in ln V), and the shape and atoms relaxed, in the same magnetic order, the pressure changes by +3.62 and −3.31 GPa, which is a bulk modulus of 173 GPa. Each 1% of volume changes a by 0.35% and c by 0.30%.", "The r²SCAN+U gap changes by +6 meV when squeezed and by −7 meV when stretched, so dE/d ln V is −0.32 eV and dE/dP is 1.9 meV per GPa.", "The least direct gap changes by +3 meV when squeezed and by −5 meV when stretched, so its dE/d ln V is −0.20 eV and its dE/dP is 1.2 meV per GPa.", "The integral of the spin density's size, which is 1.17 μB per atom, changes by −0.43% when squeezed and by +0.44% when stretched, so d ln m/d ln V is 0.22.", "A slope of under 1 eV in the volume is within the method's error, so even its sign is unsure.", "The remaining notes are on the crystal's structure and ground state.", "The crystal lies 19 meV per atom above another structure of this formula, a measured one (COD 9012842) in space group I4_1/amd."]}, "run_times": {"this_property": ["r²SCAN+U relaxation in a fixed cell, 5 runs (14 atoms, 288 k-points, spin-polarised): from 13 s (1 step) to 38 s (4 steps) on 16 vCPUs (AMD EPYC), summing to 2.0 min.", "r²SCAN+U single point with band energies, 3 runs (14 atoms, 288 k-points, bands at 77 k-points, spin-polarised): 15 to 17 s each on 16 vCPUs (AMD EPYC), summing to 48 s.", "Together these used 46 vCPU-minutes."]}}